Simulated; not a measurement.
{"formula": "SrV2O6", "space_group": "C2/m", "property": "phonon spectrum", "method": {"name": "harmonic phonons by finite displacements in r²SCAN", "program": "Our DFT code for the forces and phonopy 4.13 for the interpolation, with our own scripts for the force constants and sums", "known_error": "In our tests of r²SCAN, 11 of 136 crystals with a measured structure had an imaginary mode, and in 7 crystals whose lowest mode was at 20i to 73i cm⁻¹, VASP's lay within 9 cm⁻¹ of it."}, "notes": ["The force constants are from frozen waves at 6 distinct wavevectors, on a superlattice that is at least 7 Å across.", "The LO–TO splitting is from Born charges and ε∞ found by perturbation theory in our DFT code with r²SCAN.", "The optical frequencies at Γ are without the shift of the longitudinal modes.", "The zone's boundary is listed only where a wave doubles the cell.", "A negative frequency is an imaginary one.", "Wavevectors q are in the reciprocal axes of the conventional cell.", "The remaining notes are on the crystal's structure and ground state.", "In our tests on thirteen oxides of pentavalent V, the gap in r²SCAN was from 13% narrower than the measured one to 30% wider, and more often wider."], "caution": "Some of these results are doubtful; see the notes after them.", "values": {"has_imaginary_modes": true, "most_imaginary_frequency_cm-1": -17, "most_imaginary_at": "q = (1/2, 1/2, 0)", "highest_frequency_cm-1": 1047, "optical_frequencies_at_gamma_cm-1": [90, 118, 118, 142, 152, 156, 194, 230, 231, 249, 311, 313, 345, 352, 390, 435, 453, 561, 616, 693, 843, 898, 963, 1002], "highest_longitudinal_frequency_at_gamma_cm-1": 1047, "frequencies_at_zone_boundary_cm-1": {"q = (1/2, 1/2, 0)": [-17, 74, 94, 107, 127, 143, 180, 203, 216, 253, 261, 278, 290, 356, 363, 368, 368, 401, 410, 507, 515, 726, 726, 866, 869, 968, 983], "q = (1, 0, 1/2)": [17, 28, 54, 75, 120, 128, 141, 152, 152, 205, 230, 231, 240, 312, 312, 342, 353, 391, 425, 454, 561, 632, 693, 852, 940, 986, 1041], "q = (1/2, 1/2, 1/2)": [25, 76, 96, 109, 128, 140, 181, 193, 221, 260, 264, 280, 281, 358, 365, 365, 371, 398, 402, 507, 510, 726, 730, 863, 872, 971, 978], "q = (0, 0, 1/2)": [46, 65, 75, 96, 99, 113, 143, 151, 172, 176, 227, 234, 269, 312, 314, 340, 362, 391, 425, 455, 561, 651, 693, 903, 909, 991, 1001], "q = (1, 0, 0)": [48, 66, 72, 96, 98, 115, 142, 145, 168, 196, 230, 231, 247, 309, 312, 341, 352, 404, 438, 455, 561, 613, 693, 870, 894, 1015, 1035]}, "dispersion_cm-1": {"(ζ, 0, 0)": {"ζ = 0": [0, 0, 0, 92, 118, 118, 142, 156, 191, 198, 230, 231, 249, 311, 313, 345, 358, 390, 435, 453, 561, 616, 693, 881, 898, 1002, 1040], "ζ = 5/12*": [-24, 36, 38, 93, 113, 123, 143, 144, 187, 200, 230, 231, 249, 310, 312, 343, 357, 394, 436, 454, 561, 615, 693, 876, 897, 1007, 1038], "ζ = 1/2*": [-20, 43, 45, 94, 111, 123, 141, 143, 185, 200, 230, 231, 248, 310, 312, 343, 356, 396, 436, 454, 561, 615, 693, 875, 897, 1009, 1038], "ζ = 1": [48, 66, 72, 96, 98, 115, 142, 145, 168, 196, 230, 231, 247, 309, 312, 341, 352, 404, 438, 455, 561, 613, 693, 870, 894, 1015, 1035]}, "(0, ζ, 0)": {"ζ = 0": [0, 0, 0, 90, 118, 120, 142, 152, 156, 194, 230, 249, 253, 311, 345, 352, 390, 391, 435, 561, 616, 693, 724, 843, 898, 963, 1002], "ζ = 5/12*": [-27, 75, 101, 107, 122, 136, 181, 190, 217, 255, 262, 278, 287, 354, 361, 364, 367, 392, 420, 508, 528, 727, 731, 860, 875, 963, 984], "ζ = 1/2*": [-23, 73, 95, 118, 124, 133, 177, 205, 219, 257, 257, 282, 285, 354, 365, 366, 370, 399, 413, 502, 520, 722, 730, 865, 869, 967, 983], "ζ = 1": [48, 66, 72, 96, 98, 115, 142, 145, 168, 196, 230, 231, 247, 309, 312, 341, 352, 404, 438, 455, 561, 613, 693, 870, 894, 1015, 1035]}, "(0, 0, ζ)": {"ζ = 0": [0, 0, 0, 100, 118, 118, 142, 155, 156, 228, 230, 231, 249, 311, 313, 345, 352, 391, 435, 453, 561, 650, 693, 898, 913, 989, 1002], "ζ = 1/4*": [31, 46, 49, 96, 111, 116, 143, 152, 161, 204, 228, 233, 263, 312, 313, 342, 357, 391, 430, 454, 561, 650, 693, 900, 912, 990, 1002], "ζ = 1/2": [46, 65, 75, 96, 99, 113, 143, 151, 172, 176, 227, 234, 269, 312, 314, 340, 362, 391, 425, 455, 561, 651, 693, 903, 909, 991, 1001]}}, "density_of_states": {"bin_width_cm-1": 100, "percent_of_modes": [12, 19, 17, 19, 6, 5, 3, 4, 6, 7, 2], "percent_imaginary": 0.3}, "mean_frequency_cm-1": null, "zero_point_energy_meV_per_atom": null, "vibrational_entropy_J_per_K_mol_atoms": null, "isochoric_heat_capacity_J_per_K_mol_atoms": null}, "structure": {"cell": {"a": 10.538, "b": 3.704, "c": 7.284, "beta": 103.29}, "sites": [["Sr", "2a", 0, 0, 0], ["V", "4i", 0.2357, 0, 0.6637], ["O", "4i", 0.0947, 0, 0.717], ["O", "4i", 0.2465, 0, 0.3983], ["O", "4i", 0.3529, 0, 0.8632]], "relaxed_in": "r²SCAN", "starting_structure": "a calculated one from the Open Quantum Materials Database"}, "ground_state": {"method": "r²SCAN", "program": "our DFT code", "energy_above_hull_meV_per_atom": 18, "magnetic_order": "none"}, "notes_on_the_results": {"notes": ["There are imaginary modes at 1 of the 6 wavevectors that were calculated. The lowest calculated mode is 17i cm⁻¹ at q = (1/2, 1/2, 0). It has 62% of its kinetic energy on Sr and 36% on O. Sr moves furthest. So the crystal would probably distort at 0 K, unless zero-point motion prevents it. Heat can make such a structure stable, which harmonic phonons can't show. The interpolation between the waves goes down to 28i cm⁻¹, which may be its own error.", "The sums over the modes don't count as values, since they need every mode to be real. With every imaginary mode, which is 0.3% of all, taken as a real one of the same size, the sums over the zone give a mean frequency of 388 cm⁻¹, a zero-point energy of 72.1 meV per atom, and at 298 K an entropy of 21.5 and a heat capacity of 18.4 J/(K·mol of atoms). The lowest gap in the spectrum runs from 438 to 453 cm⁻¹.", "The dispersion's lines are in the reciprocal axes of the conventional cell, and run from Γ up to the wave that doubles the primitive cell. A point with * is interpolated, which is least sure for the lowest branches, and can make a real mode imaginary. At ζ = 0 the longitudinal modes have their shift for that direction. On a superlattice under 10 Å across, a low mode with * can be off by half or more, as one was in our test of HfVGe. A mode with * that lies below the lowest calculated one may be the interpolation's own error. Here the interpolation may well make the lowest modes too soft.", "The remaining notes are on the crystal's structure and ground state.", "The crystal lies 18 meV per atom above another structure of this formula, a measured one (COD 1540209) in space group Pnma."]}, "run_times": {"this_property": ["Our DFT code, r²SCAN single point, 41 runs: from 20 s (9 atoms, 128 k-points) to 2.6 min (18 atoms, 64 k-points) on 4 vCPUs (Intel Xeon), summing to 34 min.", "Our DFT code, r²SCAN single point, 40 runs (18 atoms, 64 k-points): 5 to 28 s each on 16 vCPUs, summing to 11 min.", "Our DFT code, r²SCAN DFPT permittivity and Born charges with their ground state (9 atoms, 72 k-points, further k-points of its own for the field's response): 8 s on 16 vCPUs (Intel Xeon).", "phonopy, phonon spectrum and thermal properties from given force constants (9 atoms): 5 s on 4 vCPUs (AMD EPYC).", "phonopy, phonon density of states from given force constants (9 atoms): 3 s on 4 vCPUs (AMD EPYC).", "phonopy, phonon dispersion from given force constants (9 atoms): 2 s on 4 vCPUs (AMD EPYC).", "Together these used 5.1 vCPU-hours."]}}